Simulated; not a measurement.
{"formula": "La2Pd4SnGe3", "space_group": "P-4m2", "property": "relaxed structure and formation energy", "method": {"name": "r²SCAN", "program": "dft", "known_error": "On alloys and other crystals with few anions or none in our tests, it missed measured formation enthalpies by 0.05 eV per atom and volumes by 1.5% on average. Its competing phases and elements may have used any of our builds. Put on one zero, their energies agreed within 0.13 meV per atom in nine of ten, but about one magnetic run in fifty ended in another state."}, "notes": ["A learned potential took the relaxation's first steps, and DFT finished it. No distortion of lower symmetry was looked for, except any that an order of spins or orbitals brings, so the crystal may be unstable against one.", "The values with spin–orbit coupling rest on a further run, with no atom moved. All the others leave it out.", "The hull is built from a list of measured and predicted phases of these elements, in the same method. Most of those were relaxed by a learned potential and then loosely by DFT, which in a few left the potential's cell as it was.", "In our tests the cohesive energies of 22 transition metals missed by 0.4 eV per atom on average, and a compound carries its elements' errors in proportion.", "The states at the Fermi level are averaged over about 0.1 eV.", "A label such as Pd1 counts that element's sites, in the structure's order.", "Our list of phases has no other structure of this formula, so none was compared.", "r²SCAN puts grey tin, the reference for Sn, about 0.1 eV per atom too far below white tin, the metal (against the real difference in Mehl et al., arXiv:2010.07168). So a metal's formation energy can be about 0.1 eV too high for each Sn atom, as our fit to measured intermetallics also finds, with a wide scatter. That changes its energy above the hull only where elemental Sn is a competing phase."], "values": {"formation_energy_eV_per_atom": -0.864, "energy_above_hull_meV_per_atom": 15, "cohesive_energy_eV_per_atom": 4.78, "band_gap_eV": 0.0, "states_at_fermi_level_per_eV_per_atom": 0.6, "unenhanced_sommerfeld_coefficient_mJ_per_K2_per_mol_of_atoms": 1.41, "density_g_per_cm3": 8.52, "volume_Å3_per_atom": 20.27, "magnetic_order": "none", "formation_energy_with_spin_orbit_eV_per_atom": -0.863, "band_gap_with_spin_orbit_eV": 0.0, "states_at_fermi_level_with_spin_orbit_per_eV_per_atom": 0.6, "dimensions_of_bonding": 3, "is_polar": false, "nearest_neighbours_Å": {"Pd–Ge": 2.48, "Pd–Sn": 2.65, "La–Pd": 3.35}, "neighbours": {"La": "8 Pd at 3.35 Å, 6 Ge (4 at 3.35 and 2 at 3.49 Å) and 2 Sn at 3.49 Å [1 more Ge at 3.81 Å]", "Pd1 and Pd2": "4 Ge at 2.55 Å, 4 Pd at 3.11 Å and 4 La at 3.35 Å", "Pd3": "3 Ge (1 at 2.48 and 2 at 2.65 Å), 2 Sn at 2.65 Å and 4 La at 3.35 Å", "Sn": "4 Pd at 2.65 Å, 4 Ge at 3.11 Å and 4 La at 3.49 Å [distorted cuboctahedron]", "Ge1": "4 Pd at 2.65 Å, 4 Sn at 3.11 Å and 4 La at 3.49 Å [distorted cuboctahedron]", "Ge2": "5 Pd (1 at 2.48 and 4 at 2.55 Å) and 4 La at 3.35 Å [1 more La at 3.81 Å]"}, "lowest_mixture_of_other_formulas": [{"formula": "LaPd2Ge2", "space_group": "I4/mmm", "share_of_atoms": 0.75, "formation_energy_eV_per_atom": -0.886, "structure_is_from": "the Materials Project"}, {"formula": "LaPd2Sn2", "space_group": "P4/nmm", "share_of_atoms": 0.25, "formation_energy_eV_per_atom": -0.861, "structure_is_by_analogy": true}], "energy_above_that_mixture_meV_per_atom": 15}, "structure": {"cell": {"a": 4.401, "c": 10.464}, "sites": [["La", "2g", 0, 0.5, 0.2412], ["Pd", "1a", 0, 0, 0], ["Pd", "1b", 0.5, 0.5, 0], ["Pd", "2g", 0, 0.5, 0.6405], ["Sn", "1c", 0.5, 0.5, 0.5], ["Ge", "1d", 0, 0, 0.5], ["Ge", "2g", 0, 0.5, 0.8773]], "relaxed_in": "r²SCAN", "before_relaxation": {"source": "a calculated one from the Alexandria database", "space_group": "P-4m2", "cell": {"a": 4.428, "c": 10.516}, "sites": [["La", "2g", 0, 0.5, 0.24], ["Pd", "1a", 0, 0, 0], ["Pd", "1b", 0.5, 0.5, 0], ["Pd", "2g", 0, 0.5, 0.6418], ["Sn", "1c", 0.5, 0.5, 0.5], ["Ge", "1d", 0, 0, 0.5], ["Ge", "2g", 0, 0.5, 0.8771]]}}, "notes_on_the_results": {"notes": ["The formation energy is relative to double hcp La, fcc Pd (ferromagnetic in r²SCAN, unlike the real metal; the moments lower that metal by about 10 meV per Pd atom), grey Sn and diamond Ge.", "No lower state came from starting with parallel or opposed spins."]}, "run_times": {"relaxation_and_ground_state": ["The learned potential PET-MAD, first guess at the structure, which DFT may not use (10 atoms): 17 s on 4 vCPUs (AMD EPYC).", "r²SCAN single point, 9 runs (10 atoms): from 12 s (196 k-points, light settings) to 28 s (432 k-points) on 4 vCPUs (AMD EPYC), summing to 2.9 min.", "r²SCAN single point, 3 runs (20 atoms, spin-polarised, light settings): from 17 s (98 k-points) to 41 s (128 k-points) on 16 vCPUs (AMD EPYC), summing to 87 s.", "r²SCAN relaxation, 2 runs (10 atoms): 12 s (196 k-points, 7 steps) and 25 s (432 k-points, 5 steps) on 16 vCPUs (AMD EPYC).", "r²SCAN single point with band energies (10 atoms, 256 k-points, bands at 115 k-points): 16 s on 16 vCPUs (AMD EPYC).", "r²SCAN single point with density of states (10 atoms, 147 k-points, 1,176-point k-mesh for the density of states): 17 s on 16 vCPUs (AMD EPYC).", "r²SCAN+SOC single point with density of states (10 atoms, 147 k-points, 1,176-point k-mesh for the density of states): 42 s on 16 vCPUs (AMD EPYC).", "Together these used 66 vCPU-minutes."]}}